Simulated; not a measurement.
{"formula": "CrN", "space_group": "Fm-3m", "property": "the gap and the moments in a hybrid functional", "method": {"name": "a hybrid functional, starting from the crystal as relaxed in r²SCAN", "program": "dft", "settings": {"hybrid": "B3LYP"}, "run_in": "B3LYP", "as_run": ["The DFT code calculated the crystal as relaxed in r²SCAN, with no atom moved and in its magnetic order, in B3LYP, which has 20% exact exchange at every range, with parameters fitted to molecules."], "in_general": "Bands and any moments are made self-consistent in the hybrid from the ground state's magnetic order, with atoms held and without spin–orbit coupling. The less a crystal screens, the more exact exchange it needs. In our tests against 125 nonmagnetic solids' measured gaps, HSE06 was mostly nearer where PBE0 gave under 5 eV, which averaged 0.5 too wide. PBE0 was nearer above. Beyond 6.5 eV both fell short. The DFT code gives the levels and the moments, and our own scripts find the band edges among them."}, "notes": ["The DFT code calculated the crystal as relaxed in r²SCAN, with no atom moved and in its magnetic order, in B3LYP, which has 20% exact exchange at every range, with parameters fitted to molecules."], "values": {"band_gap_by_B3LYP_in_eV": 1.72}, "structure": {"cell": {"a": 4.142}, "sites": [["Cr", "4a", 0, 0, 0], ["N", "4b", 0.5, 0.5, 0.5]], "relaxed_in": "r²SCAN", "starting_structure": "a measured one from the Crystallography Open Database"}, "notes_on_the_results": {"notes": ["Band gap (B3LYP): 1.72 eV, indirect. The least direct gap is 2.13 eV. That is in the zone of the magnetic cell, which is 4 times as large as the crystal's primitive cell and folds its bands. r²SCAN's own gap is 0.28 eV, and its least direct gap is 0.65 eV.", "Moments in B3LYP: Cr 2.40 (2.33 before) μB, with a net moment of 0.00 μB per formula unit."]}, "run_times": {"this_calculation": ["B3LYP single point (8 atoms, 108 k-points, spin-polarised): 36 s on 16 vCPUs (Intel Xeon).", "B3LYP single point with band energies, 2 runs (8 atoms, 108 k-points, spin-polarised): 71 s (bands at 5 k-points) and 2.3 min (bands at 11 k-points) on 16 vCPUs (Intel Xeon).", "Together these used 66 vCPU-minutes."]}}